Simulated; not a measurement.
{"formula": "Gd5Ir2", "space_group": "C2/c", "property": "Bader charges", "method": {"name": "r²SCAN, with Bader's analysis of the density", "program": "our DFT code", "known_error": "In our tests on over 100 crystals, our DFT code's and VASP's mean charges of an element differed by 0.01 e in the median, and by about 0.3 e at most, in perchlorates, where our DFT code's match a calculation with all the electrons."}, "notes": ["Sites are numbered by element in the order of the structure's list, and are given only where an element's atoms differ by 0.05 e or more.", "A Bader charge is not an oxidation state: in a salt it's usually smaller, and in an alloy it also counts how the atoms share the space.", "Our own script averages the atoms' charges, and gives any maximum of the density on a bond between two like atoms of a non-metal or metalloid to those atoms.", "Electrons between the atoms, as in an electride, count as an atom's unless the density has a maximum there.", "The values leave out spin–orbit coupling.", "The remaining notes are on the crystal's structure and ground state.", "r²SCAN can choose the wrong magnetic order in a metal."], "caution": "The crystal's structure or ground state is in some doubt; see the notes after the results.", "values": {"mean_charges_e": {"Gd": 1.06, "Ir": -2.66}, "charges_of_unlike_sites_e": {"Gd1": 1.24, "Gd2": 1.06, "Gd3": 0.97}, "mean_basin_volumes_Å3": {"Gd": 23.3, "Ir": 36.3}}, "structure": {"cell": {"a": 16.251, "b": 6.543, "c": 7.175, "beta": 97.27}, "sites": [["Gd", "4e", 0, 0.0699, 0.25], ["Gd", "8f", 0.0931, 0.3896, 0.9184], ["Gd", "8f", 0.2167, 0.0703, 0.315], ["Ir", "8f", 0.1129, 0.2119, 0.575]], "relaxed_in": "r²SCAN", "starting_structure": "a calculated one from the Open Quantum Materials Database"}, "ground_state": {"method": "r²SCAN", "program": "our DFT code", "energy_above_hull_meV_per_atom": 0, "magnetic_order": "antiferromagnetic", "kind_of_order_is_decided_in_this_method": false}, "notes_on_the_results": {"notes": ["The remaining notes are on the crystal's structure and ground state.", "The magnetic order is undecided, since the lowest states are too close to rank with confidence."]}, "run_times": {"this_property": ["Our DFT code, r²SCAN single point with Bader charges (28 atoms, 120 k-points, spin-polarised): 3.4 min on 16 vCPUs (AMD EPYC)."]}}